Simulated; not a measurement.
{"formula": "Ba2P", "space_group": "Pnnm", "property": "magnetic ground state among collinear orders", "method": {"name": "r²SCAN+rVV10", "program": "dft", "known_error": "On metals with no moment on V to Ni or in an f shell in our tests, it told rightly whether a magnet has a net moment or is an antiferromagnet in 4 of 7, gave moments to 7 of 18 that have no magnetic order, and made weak magnets' moments several times too large. Its competing phases and elements may have used any of our builds. Put on one zero, their energies agreed within 0.13 meV per atom in nine of ten, but about one magnetic run in fifty ended in another state."}, "notes": ["The moments are spins alone, and a site's is that within a sphere whose radius is about 0.4 of its atom's shortest bond."], "caution": "Some of these results are doubtful; see the notes after them.", "values": {"magnetic_order": "antiferromagnetic", "kind_of_order_is_decided_in_this_method": true, "net_moment_μB_per_formula_unit": 0.0, "site_moments_μB": {"Ba": [0.01, -0.01], "P": [0.01, -0.01]}, "list_of_orders": [{"order": "the ground state's order (spins opposed in none of the Ba–P pairs at 3.19 Å, all at 3.24 Å, none of the Ba–Ba pairs at 4.33 Å, all at 4.53 Å and all of the Ba–P pairs at 5.74 Å)", "energy_meV_per_magnetic_atom": -8.1}, {"order": "spins opposed in none of the Ba–P pairs at 3.19 Å, none at 3.24 Å and all at 5.74 Å", "energy_meV_per_magnetic_atom": -5.9}, {"order": "an opposed order", "energy_meV_per_magnetic_atom": -5.9}, {"order": "parallel spins", "energy_meV_per_magnetic_atom": 0}]}, "structure": {"cell": {"a": 7.614, "b": 7.625, "c": 4.691}, "sites": [["Ba", "4g", 0.2817, 0.3179, 0], ["P", "2a", 0, 0, 0]], "relaxed_in": "r²SCAN+rVV10", "starting_structure": "a calculated one from the Alexandria database"}, "ground_state": {"method": "r²SCAN+rVV10", "program": "dft", "energy_above_hull_meV_per_atom": 53}, "notes_on_the_results": {"notes": ["By their coarse meshes of k-points, the list's energies can be several meV off.", "Spins are parallel out to 3.19 Å, and opposed in all of the Ba–P pairs at 3.24 Å and in none of the Ba–Ba pairs at 4.33 Å. Each spin is spread over several atoms or lies between them. The spin density's absolute value adds up to 0.71 μB per formula unit, and the moments within atomic spheres, without their signs, to 0.02. The state that counts as parallel spins has a net moment of 0.86 μB per formula unit. DFT often gives a metal weak moments that the real one lacks, so this one's may not be real.", "This is the lowest state found from 23 collinear starts. The list's distances and energies, per Ba or P atom, are from rougher runs with fewer k-points, on the structure relaxed from parallel spins. With the two compared states relaxed and with the full k-points, this state lies 8.3 meV per Ba or P atom below parallel spins. Most of the moment lies outside the spheres of the atoms that count as magnetic, so these energies aren't couplings between those atoms' spins. The list leaves out the starts that lost their opposed spins, or that were compared only on other k-points, and some higher states.", "The ground state's bands, in r²SCAN+rVV10, touch or overlap only slightly, and that functional can close a real gap.", "Another opposed order of its spins, which wasn't relaxed, may lie as low, and would have somewhat different moments and bands."]}}